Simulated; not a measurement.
{"material": "amorphous Ho₀.₇Si₀.₃O₁.₆₅ on GaN", "family": "amorphous insulators on GaN and silicon carbide", "design": {"channel": "GaN", "host": "Ho", "guest": "Si", "share": 0.3, "nitrogen": 0}, "what": "one periodic stack of amorphous Ho₀.₇Si₀.₃O₁.₆₅ and GaN(0001), with two interfaces", "formula": "Ga120Ho28H18N120O75Si12", "method": "Quenched from the melt with the learned potential PET-MAD, and partly relaxed in r²SCAN (our DFT code) with the channel's inner planes held. The barriers use this stack's line-up, HSE06 edges for the channel, and dielectric-dependent PBE0 edges for the vibrating glass. The channel is two mirrored halves, whose backs are capped with hydrogen and face each other across a gap.", "check_against_measurements": {"summary": "Barriers for holes were compared with 18 photoemission values from three groups, mostly of simple oxides on GaN. A change of insulator within one group's values was 0.63 eV off, against 1.03 eV for predicting no change, but among the metal oxides alone it was hardly better than predicting no change. Barriers for electrons failed the same check (1.6 eV off, no better than no change), and oxynitrides, the interface's own dipole and the other properties are unchecked.", "properties": {"barrier for holes": {"bar": "missed, with an error in a change of 0.63 eV, where 0.5 was allowed and predicting no change gives 1.03", "least_change_taken_as_resolved": "0.65 eV"}}, "failed": {"barrier for electrons": "an error in a change of 1.63 eV, against a bar of 0.50 and 1.60 for predicting no change"}}, "known_limit": "Against 12 measured cases on GaN and SiC, ten of this method's conduction edges were within about 0.8 eV, as often high as low. MgO's was about 3 eV too low, and that of an oxide of Al and Ti 1.5 eV too high. So a change in the barrier for electrons between insulators was no better than predicting none. Where our DFT code holds a lanthanide's 4f shell in the core, it uses pslibrary's PAW files with an added f projector. That projector was set by agreement with VASP, so a repeat in VASP isn't wholly independent.", "caveats": ["The learned potential treated Ho as Y. DFT has Ho with its 4f shell in the core, so the edges leave out any 4f levels.", "By our own rule, a cell is partly crystallised if its cations' strongest Bragg peak is over half a perfect crystal's. Glassy ones have 0.15 to 0.4 of it, and some lie between.", "The hybrid's gaps of these glasses can miss those of real films by about 2 eV either way. Silica's is 9.9 eV against a measured 8.9 (Afanas'ev and Stesmans, 2000), and MgO's barriers on GaN are 2.3 eV for holes and 0.1 for electrons, against a measured 1.2 and 2.8 (Supardan and colleagues, 2019)."], "quench_ps": 13.8, "partly_crystallised": false, "strongest_bragg_peak_of_the_cations": 0.229, "barriers_ev": {"electrons": 2.382, "holes": 0.825}, "r2scan_gap_at_one_k_point_ev": 2.307, "largest_force_left_ev_angstrom": 0.23, "structure_from_learned_potential": {"lattice_angstrom": [[9.567, 5.524, 0.0], [-9.567, 5.524, 0.0], [0.0, 0.0, 46.532]], "sites_fractional": [["Ga", 0.0047, 0.5004, 0.6036], ["Ga", 0.1726, 0.8394, 0.6057], ["Ga", 0.9996, 0.0043, 0.6031], ["Ga", 0.1684, 0.3317, 0.6031], ["Ga", 0.3367, 0.6676, 0.6006], ["Ga", 0.3346, 0.1727, 0.6021], ["Ga", 0.5006, 0.4989, 0.6055], ["Ga", 0.6656, 0.8348, 0.6033], ["Ga", 0.4996, 0.0038, 0.6041], ["Ga", 0.6681, 0.3332, 0.6034], ["Ga", 0.834, 0.6678, 0.596], ["Ga", 0.8326, 0.1644, 0.6019], ["N", 0.1677, 0.6709, 0.59], ["N", 0.3328, 0.0032, 0.5894], ["N", 0.1652, 0.1673, 0.5883], ["N", 0.3367, 0.4986, 0.5889], ["N", 0.5008, 0.8372, 0.5893], ["N", 0.5054, 0.3384, 0.589], ["N", 0.6659, 0.6666, 0.5894], ["N", 0.8313, 0.9968, 0.5883], ["N", 0.6656, 0.1669, 0.589], ["N", 0.8384, 0.5016, 0.5898], ["N", 0.0036, 0.8354, 0.5906], ["N", 0.0013, 0.3339, 0.5891], ["Ga", 0.1665, 0.6676, 0.5476], ["Ga", 0.3335, 0.0005, 0.5476], ["Ga", 0.1667, 0.1673, 0.5469], ["Ga", 0.3338, 0.4989, 0.5472], ["Ga", 0.5005, 0.8348, 0.5472], ["Ga", 0.5007, 0.3344, 0.5475], ["Ga", 0.6641, 0.6663, 0.5468], ["Ga", 0.833, 0.9995, 0.547], ["Ga", 0.666, 0.1661, 0.5474], ["Ga", 0.8339, 0.498, 0.5467], ["Ga", 0.0029, 0.8358, 0.5471], ["Ga", 0.0006, 0.3331, 0.5473], ["N", 0.0, 0.5, 0.5334], ["N", 0.1667, 0.8333, 0.5334], ["N", 0.0, 0.0, 0.5334], ["N", 0.1667, 0.3333, 0.5334], ["N", 0.3333, 0.6667, 0.5334], ["N", 0.3333, 0.1667, 0.5334], ["N", 0.5, 0.5, 0.5334], ["N", 0.6667, 0.8333, 0.5334], ["N", 0.5, 0.0, 0.5334], ["N", 0.6667, 0.3333, 0.5334], ["N", 0.8333, 0.6667, 0.5334], ["N", 0.8333, 0.1667, 0.5334], ["Ga", 0.0, 0.5, 0.4913], ["Ga", 0.1667, 0.8333, 0.4913], ["Ga", 0.0, 0.0, 0.4913], ["Ga", 0.1667, 0.3333, 0.4913], ["Ga", 0.3333, 0.6667, 0.4913], ["Ga", 0.3333, 0.1667, 0.4913], ["Ga", 0.5, 0.5, 0.4913], ["Ga", 0.6667, 0.8333, 0.4913], ["Ga", 0.5, 0.0, 0.4913], ["Ga", 0.6667, 0.3333, 0.4913], ["Ga", 0.8333, 0.6667, 0.4913], ["Ga", 0.8333, 0.1667, 0.4913], ["N", 0.1667, 0.6667, 0.4776], ["N", 0.3333, 1.0, 0.4776], ["N", 0.1667, 0.1667, 0.4776], ["N", 0.3333, 0.5, 0.4776], ["N", 0.5, 0.8333, 0.4776], ["N", 0.5, 0.3333, 0.4776], ["N", 0.6667, 0.6667, 0.4776], ["N", 0.8333, 1.0, 0.4776], ["N", 0.6667, 0.1667, 0.4776], ["N", 0.8333, 0.5, 0.4776], ["N", 0.0, 0.8333, 0.4776], ["N", 1.0, 0.3333, 0.4776], ["Ga", 0.1667, 0.6667, 0.4355], ["Ga", 0.3333, 1.0, 0.4355], ["Ga", 0.1667, 0.1667, 0.4355], ["Ga", 0.3333, 0.5, 0.4355], ["Ga", 0.5, 0.8333, 0.4355], ["Ga", 0.5, 0.3333, 0.4355], ["Ga", 0.6667, 0.6667, 0.4355], ["Ga", 0.8333, 1.0, 0.4355], ["Ga", 0.6667, 0.1667, 0.4355], ["Ga", 0.8333, 0.5, 0.4355], ["Ga", 0.0, 0.8333, 0.4355], ["Ga", 1.0, 0.3333, 0.4355], ["N", 0.0, 0.5, 0.4218], ["N", 0.1667, 0.8333, 0.4218], ["N", 0.0, 0.0, 0.4218], ["N", 0.1667, 0.3333, 0.4218], ["N", 0.3333, 0.6667, 0.4218], ["N", 0.3333, 0.1667, 0.4218], ["N", 0.5, 0.5, 0.4218], ["N", 0.6667, 0.8333, 0.4218], ["N", 0.5, 0.0, 0.4218], ["N", 0.6667, 0.3333, 0.4218], ["N", 0.8333, 0.6667, 0.4218], ["N", 0.8333, 0.1667, 0.4218], ["Ga", 0.0, 0.5, 0.3797], ["Ga", 0.1667, 0.8333, 0.3797], ["Ga", 0.0, 0.0, 0.3797], ["Ga", 0.1667, 0.3333, 0.3797], ["Ga", 0.3333, 0.6667, 0.3797], ["Ga", 0.3333, 0.1667, 0.3797], ["Ga", 0.5, 0.5, 0.3797], ["Ga", 0.6667, 0.8333, 0.3797], ["Ga", 0.5, 0.0, 0.3797], ["Ga", 0.6667, 0.3333, 0.3797], ["Ga", 0.8333, 0.6667, 0.3797], ["Ga", 0.8333, 0.1667, 0.3797], ["N", 0.1667, 0.6667, 0.366], ["N", 0.3333, 1.0, 0.366], ["N", 0.1667, 0.1667, 0.366], ["N", 0.3333, 0.5, 0.366], ["N", 0.5, 0.8333, 0.366], ["N", 0.5, 0.3333, 0.366], ["N", 0.6667, 0.6667, 0.366], ["N", 0.8333, 1.0, 0.366], ["N", 0.6667, 0.1667, 0.366], ["N", 0.8333, 0.5, 0.366], ["N", 0.0, 0.8333, 0.366], ["N", 1.0, 0.3333, 0.366], ["H", 0.3333, 1.0, 0.344], ["H", 0.1667, 0.1667, 0.344], ["H", 0.3333, 0.5, 0.344], ["H", 0.5, 0.8333, 0.344], ["H", 0.6667, 0.6667, 0.344], ["H", 0.6667, 0.1667, 0.344], ["H", 0.8333, 0.5, 0.344], ["H", 0.0, 0.8333, 0.344], ["H", 1.0, 0.3333, 0.344], ["Ga", 0.0085, 0.5013, 0.9988], ["Ga", 0.1661, 0.829, 0.9988], ["Ga", 0.9948, 0.9954, 0.0001], ["Ga", 0.1673, 0.3286, 0.0001], ["Ga", 0.3405, 0.6664, 0.0013], ["Ga", 0.3353, 0.1627, 0.001], ["Ga", 0.4993, 0.4936, 0.0017], ["Ga", 0.6668, 0.8263, 0.0009], ["Ga", 0.4965, 0.9939, 0.0015], ["Ga", 0.6688, 0.3315, 0.0007], ["Ga", 0.8326, 0.6639, 0.9977], ["Ga", 0.8276, 0.1605, 0.9999], ["N", 0.1713, 0.6665, 0.0138], ["N", 0.3299, 0.9944, 0.0144], ["N", 0.1653, 0.1622, 0.0133], ["N", 0.3337, 0.4947, 0.0147], ["N", 0.504, 0.8307, 0.0147], ["N", 0.5021, 0.329, 0.0144], ["N", 0.6671, 0.6606, 0.0146], ["N", 0.8301, 0.9972, 0.0137], ["N", 0.6641, 0.1631, 0.0141], ["N", 0.8391, 0.4997, 0.0119], ["N", 0.9974, 0.829, 0.013], ["N", 0.9971, 0.3284, 0.0125], ["Ga", 0.1672, 0.6671, 0.0556], ["Ga", 0.3323, 0.9988, 0.0559], ["Ga", 0.1664, 0.1661, 0.0556], ["Ga", 0.3334, 0.4993, 0.0562], ["Ga", 0.5007, 0.8328, 0.0563], ["Ga", 0.5003, 0.3327, 0.0562], ["Ga", 0.6674, 0.666, 0.056], ["Ga", 0.8329, 0.9997, 0.0558], ["Ga", 0.6664, 0.1661, 0.056], ["Ga", 0.8348, 0.501, 0.055], ["Ga", 0.9996, 0.8324, 0.0551], ["Ga", 0.9995, 0.3329, 0.0552], ["N", 0.0, 0.5, 0.0696], ["N", 0.1667, 0.8333, 0.0696], ["N", 0.0, 0.0, 0.0696], ["N", 0.1667, 0.3333, 0.0696], ["N", 0.3333, 0.6667, 0.0696], ["N", 0.3333, 0.1667, 0.0696], ["N", 0.5, 0.5, 0.0696], ["N", 0.6667, 0.8333, 0.0696], ["N", 0.5, 0.0, 0.0696], ["N", 0.6667, 0.3333, 0.0696], ["N", 0.8333, 0.6667, 0.0696], ["N", 0.8333, 0.1667, 0.0696], ["Ga", 0.0, 0.5, 0.1116], ["Ga", 0.1667, 0.8333, 0.1116], ["Ga", 0.0, 0.0, 0.1116], ["Ga", 0.1667, 0.3333, 0.1116], ["Ga", 0.3333, 0.6667, 0.1116], ["Ga", 0.3333, 0.1667, 0.1116], ["Ga", 0.5, 0.5, 0.1116], ["Ga", 0.6667, 0.8333, 0.1116], ["Ga", 0.5, 0.0, 0.1116], ["Ga", 0.6667, 0.3333, 0.1116], ["Ga", 0.8333, 0.6667, 0.1116], ["Ga", 0.8333, 0.1667, 0.1116], ["N", 0.1667, 0.6667, 0.1254], ["N", 0.3333, 1.0, 0.1254], ["N", 0.1667, 0.1667, 0.1254], ["N", 0.3333, 0.5, 0.1254], ["N", 0.5, 0.8333, 0.1254], ["N", 0.5, 0.3333, 0.1254], ["N", 0.6667, 0.6667, 0.1254], ["N", 0.8333, 1.0, 0.1254], ["N", 0.6667, 0.1667, 0.1254], ["N", 0.8333, 0.5, 0.1254], ["N", 0.0, 0.8333, 0.1254], ["N", 1.0, 0.3333, 0.1254], ["Ga", 0.1667, 0.6667, 0.1674], ["Ga", 0.3333, 1.0, 0.1674], ["Ga", 0.1667, 0.1667, 0.1674], ["Ga", 0.3333, 0.5, 0.1674], ["Ga", 0.5, 0.8333, 0.1674], ["Ga", 0.5, 0.3333, 0.1674], ["Ga", 0.6667, 0.6667, 0.1674], ["Ga", 0.8333, 1.0, 0.1674], ["Ga", 0.6667, 0.1667, 0.1674], ["Ga", 0.8333, 0.5, 0.1674], ["Ga", 0.0, 0.8333, 0.1674], ["Ga", 1.0, 0.3333, 0.1674], ["N", 0.0, 0.5, 0.1812], ["N", 0.1667, 0.8333, 0.1812], ["N", 0.0, 0.0, 0.1812], ["N", 0.1667, 0.3333, 0.1812], ["N", 0.3333, 0.6667, 0.1812], ["N", 0.3333, 0.1667, 0.1812], ["N", 0.5, 0.5, 0.1812], ["N", 0.6667, 0.8333, 0.1812], ["N", 0.5, 0.0, 0.1812], ["N", 0.6667, 0.3333, 0.1812], ["N", 0.8333, 0.6667, 0.1812], ["N", 0.8333, 0.1667, 0.1812], ["Ga", 0.0, 0.5, 0.2233], ["Ga", 0.1667, 0.8333, 0.2233], ["Ga", 0.0, 0.0, 0.2233], ["Ga", 0.1667, 0.3333, 0.2233], ["Ga", 0.3333, 0.6667, 0.2233], ["Ga", 0.3333, 0.1667, 0.2233], ["Ga", 0.5, 0.5, 0.2233], ["Ga", 0.6667, 0.8333, 0.2233], ["Ga", 0.5, 0.0, 0.2233], ["Ga", 0.6667, 0.3333, 0.2233], ["Ga", 0.8333, 0.6667, 0.2233], ["Ga", 0.8333, 0.1667, 0.2233], ["N", 0.1667, 0.6667, 0.237], ["N", 0.3333, 1.0, 0.237], ["N", 0.1667, 0.1667, 0.237], ["N", 0.3333, 0.5, 0.237], ["N", 0.5, 0.8333, 0.237], ["N", 0.5, 0.3333, 0.237], ["N", 0.6667, 0.6667, 0.237], ["N", 0.8333, 1.0, 0.237], ["N", 0.6667, 0.1667, 0.237], ["N", 0.8333, 0.5, 0.237], ["N", 0.0, 0.8333, 0.237], ["N", 1.0, 0.3333, 0.237], ["H", 0.3333, 1.0, 0.2589], ["H", 0.1667, 0.1667, 0.2589], ["H", 0.3333, 0.5, 0.2589], ["H", 0.5, 0.8333, 0.2589], ["H", 0.6667, 0.6667, 0.2589], ["H", 0.6667, 0.1667, 0.2589], ["H", 0.8333, 0.5, 0.2589], ["H", 0.0, 0.8333, 0.2589], ["H", 1.0, 0.3333, 0.2589], ["O", 0.6045, 0.9183, 0.9191], ["O", 0.3448, 0.6413, 0.9621], ["O", 0.1908, 0.8607, 0.6461], ["Si", 0.1183, 0.8151, 0.7769], ["Ho", 0.5083, 0.6666, 0.8252], ["Si", 0.1304, 0.3903, 0.8221], ["O", 0.64, 0.2843, 0.7009], ["O", 0.4775, 0.1243, 0.7599], ["Ho", 0.4954, 0.9653, 0.7861], ["O", 0.0321, 0.4938, 0.644], ["O", 0.1198, 0.9532, 0.7882], ["O", 0.6831, 0.0888, 0.8123], ["Ho", 0.8342, 0.1173, 0.7335], ["Ho", 0.4561, 0.7094, 0.9027], ["O", 0.9019, 0.6123, 0.707], ["O", 0.5665, 0.3377, 0.8842], ["O", 0.6844, 0.3452, 0.6424], ["Ho", 0.7813, 0.642, 0.8066], ["O", 0.581, 0.5238, 0.8307], ["O", 0.3404, 0.1641, 0.9617], ["O", 0.4299, 0.3337, 0.7566], ["O", 0.8481, 0.3225, 0.9191], ["O", 0.3507, 0.08, 0.6836], ["O", 0.6605, 0.3769, 0.7815], ["Ho", 0.7672, 0.3541, 0.8756], ["O", 0.4234, 0.2105, 0.8089], ["O", 0.2145, 0.5332, 0.9154], ["Ho", 0.153, 0.0048, 0.9392], ["Ho", 0.8091, 0.2824, 0.6712], ["Ho", 0.1408, 0.378, 0.721], ["O", 0.5624, 0.4809, 0.7088], ["O", 0.998, 0.0166, 0.6417], ["O", 0.2128, 0.5405, 0.6862], ["Si", 0.7289, 0.2292, 0.9414], ["O", 0.0667, 0.526, 0.9595], ["O", 0.9775, 0.999, 0.9607], ["Ho", 0.4863, 0.3021, 0.9293], ["Ho", 0.0394, 0.3431, 0.8899], ["Ho", 0.1657, 0.1319, 0.6722], ["O", 0.8451, 0.8978, 0.8828], ["O", 0.7989, 0.6483, 0.9579], ["O", 0.1426, 0.8239, 0.9597], ["Ho", 0.4387, 0.3277, 0.8468], ["Si", 0.4229, 0.4166, 0.7283], ["Ho", 0.8145, 0.9836, 0.6694], ["O", 0.529, 0.7985, 0.8608], ["O", 0.9902, 0.6777, 0.7931], ["O", 0.289, 0.1517, 0.9048], ["O", 0.9837, 0.5419, 0.885], ["O", 0.0491, 0.1496, 0.9072], ["O", 0.3331, 0.2092, 0.6398], ["O", 0.5761, 0.1334, 0.9228], ["Si", 0.6538, 0.6447, 0.9486], ["Si", 0.3385, 0.9481, 0.6637], ["O", 0.1007, 0.0247, 0.8631], ["O", 0.3469, 0.8459, 0.9136], ["Ho", 0.8998, 0.8051, 0.7243], ["O", 0.13, 0.5574, 0.7389], ["O", 0.8457, 0.9402, 0.7564], ["O", 0.8332, 0.1947, 0.8695], ["O", 0.9843, 0.9917, 0.6991], ["Si", 0.4892, 0.9604, 0.9301], ["Si", 0.9726, 0.8673, 0.8739], ["O", 0.6814, 0.7886, 0.7036], ["Ho", 0.5154, 0.3292, 0.6687], ["Si", 0.2026, 0.5075, 0.9502], ["Si", 0.1804, 0.5005, 0.6528], ["Ho", 0.8273, 0.9796, 0.9276], ["O", 0.0314, 0.2221, 0.8207], ["O", 0.0584, 0.4619, 0.8017], ["O", 0.8182, 0.1469, 0.6403], ["O", 0.9426, 0.7517, 0.8495], ["Ho", 0.6214, 0.7677, 0.7503], ["Si", 0.1697, 0.158, 0.885], ["O", 0.5264, 0.4939, 0.9618], ["O", 0.3892, 0.5383, 0.7396], ["O", 0.3228, 0.6364, 0.6398], ["O", 0.2926, 0.4689, 0.811], ["Ho", 0.5094, 0.6651, 0.672], ["O", 0.4744, 0.0025, 0.6432], ["O", 0.2446, 0.3067, 0.8689], ["O", 0.346, 0.8544, 0.6908], ["O", 0.177, 0.3579, 0.9607], ["O", 0.1734, 0.3546, 0.6434], ["O", 0.257, 0.8026, 0.7867], ["O", 0.1029, 0.8126, 0.7417], ["O", 0.8229, 0.4476, 0.8324], ["Ho", 0.745, 0.9864, 0.8476], ["O", 0.5946, 0.9604, 0.747], ["O", 0.5205, 0.5125, 0.6452], ["O", 0.7405, 0.6509, 0.7586], ["O", 0.6746, 0.7944, 0.9616], ["O", 0.6514, 0.8183, 0.6426], ["Ho", 0.255, 0.5975, 0.775], ["O", 0.8133, 0.2954, 0.7497], ["Si", 0.4935, 0.2598, 0.7776], ["Ho", 0.8177, 0.3082, 0.7955], ["Ho", 0.5168, 0.0609, 0.7147], ["O", 0.6033, 0.6393, 0.9159], ["O", 0.7844, 0.1378, 0.9594], ["Ho", 0.1024, 0.6867, 0.9211], ["O", 0.9668, 0.2489, 0.6955], ["O", 0.1319, 0.4694, 0.8521], ["O", 0.0385, 0.8391, 0.9037], ["O", 0.0475, 0.2289, 0.7562], ["O", 0.7358, 0.8195, 0.817], ["O", 0.674, 0.3172, 0.9605], ["O", 0.473, 0.7493, 0.7862], ["Ho", 0.7396, 0.4507, 0.7339], ["Ho", 0.0316, 0.6068, 0.8381], ["O", 0.2975, 0.3124, 0.706], ["Ho", 0.0172, 0.0712, 0.786], ["Ho", 0.127, 0.6841, 0.7058], ["O", 0.6982, 0.0727, 0.6941], ["O", 0.4652, 0.9549, 0.9638]]}, "structure_after_r2scan": {"lattice_angstrom": [[9.567, 5.524, 0.0], [-9.567, 5.524, 0.0], [0.0, 0.0, 46.532]], "sites_fractional": [["Ga", 0.0019, 0.4977, 0.6036], ["Ga", 0.1736, 0.8385, 0.6066], ["Ga", 0.9977, 0.0026, 0.6047], ["Ga", 0.1669, 0.3314, 0.6036], ["Ga", 0.3339, 0.6641, 0.6028], ["Ga", 0.3283, 0.1697, 0.605], ["Ga", 0.5018, 0.496, 0.6043], ["Ga", 0.6626, 0.8294, 0.6024], ["Ga", 0.4985, 0.0009, 0.6037], ["Ga", 0.6669, 0.3289, 0.6037], ["Ga", 0.8337, 0.6663, 0.5964], ["Ga", 0.8305, 0.1615, 0.6023], ["N", 0.167, 0.6687, 0.5907], ["N", 0.3317, 0.0035, 0.5901], ["N", 0.1624, 0.1659, 0.5891], ["N", 0.3352, 0.4975, 0.5895], ["N", 0.4968, 0.8321, 0.5895], ["N", 0.501, 0.331, 0.5896], ["N", 0.6659, 0.6638, 0.5885], ["N", 0.83, 0.994, 0.5887], ["N", 0.6649, 0.1638, 0.5887], ["N", 0.8361, 0.4991, 0.5898], ["N", 0.0038, 0.8349, 0.5914], ["N", 0.9999, 0.3316, 0.5893], ["Ga", 0.167, 0.6677, 0.5481], ["Ga", 0.3334, 0.0012, 0.5482], ["Ga", 0.1666, 0.1671, 0.5476], ["Ga", 0.3335, 0.4992, 0.5476], ["Ga", 0.4993, 0.8337, 0.5475], ["Ga", 0.4996, 0.3325, 0.5479], ["Ga", 0.6646, 0.6661, 0.5464], ["Ga", 0.8332, 0.9994, 0.5473], ["Ga", 0.6659, 0.1658, 0.5473], ["Ga", 0.8336, 0.4978, 0.5468], ["Ga", 0.0032, 0.8362, 0.5476], ["Ga", 0.0003, 0.3327, 0.5475], ["N", 0.0, 0.5, 0.5334], ["N", 0.1667, 0.8333, 0.5334], ["N", 0.0, 0.0, 0.5334], ["N", 0.1667, 0.3333, 0.5334], ["N", 0.3333, 0.6667, 0.5334], ["N", 0.3333, 0.1667, 0.5334], ["N", 0.5, 0.5, 0.5334], ["N", 0.6667, 0.8333, 0.5334], ["N", 0.5, 0.0, 0.5334], ["N", 0.6667, 0.3333, 0.5334], ["N", 0.8333, 0.6667, 0.5334], ["N", 0.8333, 0.1667, 0.5334], ["Ga", 0.0, 0.5, 0.4913], ["Ga", 0.1667, 0.8333, 0.4913], ["Ga", 0.0, 0.0, 0.4913], ["Ga", 0.1667, 0.3333, 0.4913], ["Ga", 0.3333, 0.6667, 0.4913], ["Ga", 0.3333, 0.1667, 0.4913], ["Ga", 0.5, 0.5, 0.4913], ["Ga", 0.6667, 0.8333, 0.4913], ["Ga", 0.5, 0.0, 0.4913], ["Ga", 0.6667, 0.3333, 0.4913], ["Ga", 0.8333, 0.6667, 0.4913], ["Ga", 0.8333, 0.1667, 0.4913], ["N", 0.1667, 0.6667, 0.4776], ["N", 0.3333, 1.0, 0.4776], ["N", 0.1667, 0.1667, 0.4776], ["N", 0.3333, 0.5, 0.4776], ["N", 0.5, 0.8333, 0.4776], ["N", 0.5, 0.3333, 0.4776], ["N", 0.6667, 0.6667, 0.4776], ["N", 0.8333, 1.0, 0.4776], ["N", 0.6667, 0.1667, 0.4776], ["N", 0.8333, 0.5, 0.4776], ["N", 0.0, 0.8333, 0.4776], ["N", 1.0, 0.3333, 0.4776], ["Ga", 0.1667, 0.6667, 0.4355], ["Ga", 0.3333, 1.0, 0.4355], ["Ga", 0.1667, 0.1667, 0.4355], ["Ga", 0.3333, 0.5, 0.4355], ["Ga", 0.5, 0.8333, 0.4355], ["Ga", 0.5, 0.3333, 0.4355], ["Ga", 0.6667, 0.6667, 0.4355], ["Ga", 0.8333, 1.0, 0.4355], ["Ga", 0.6667, 0.1667, 0.4355], ["Ga", 0.8333, 0.5, 0.4355], ["Ga", 0.0, 0.8333, 0.4355], ["Ga", 1.0, 0.3333, 0.4355], ["N", 0.0, 0.5, 0.4218], ["N", 0.1667, 0.8333, 0.4218], ["N", 0.0, 0.0, 0.4218], ["N", 0.1667, 0.3333, 0.4218], ["N", 0.3333, 0.6667, 0.4218], ["N", 0.3333, 0.1667, 0.4218], ["N", 0.5, 0.5, 0.4218], ["N", 0.6667, 0.8333, 0.4218], ["N", 0.5, 0.0, 0.4218], ["N", 0.6667, 0.3333, 0.4218], ["N", 0.8333, 0.6667, 0.4218], ["N", 0.8333, 0.1667, 0.4218], ["Ga", 0.0, 0.5, 0.3797], ["Ga", 0.1667, 0.8333, 0.3797], ["Ga", 0.0, 0.0, 0.3797], ["Ga", 0.1667, 0.3333, 0.3797], ["Ga", 0.3333, 0.6667, 0.3797], ["Ga", 0.3333, 0.1667, 0.3797], ["Ga", 0.5, 0.5, 0.3797], ["Ga", 0.6667, 0.8333, 0.3797], ["Ga", 0.5, 0.0, 0.3797], ["Ga", 0.6667, 0.3333, 0.3797], ["Ga", 0.8333, 0.6667, 0.3797], ["Ga", 0.8333, 0.1667, 0.3797], ["N", 0.1667, 0.6667, 0.366], ["N", 0.3333, 1.0, 0.366], ["N", 0.1667, 0.1667, 0.366], ["N", 0.3333, 0.5, 0.366], ["N", 0.5, 0.8333, 0.366], ["N", 0.5, 0.3333, 0.366], ["N", 0.6667, 0.6667, 0.366], ["N", 0.8333, 1.0, 0.366], ["N", 0.6667, 0.1667, 0.366], ["N", 0.8333, 0.5, 0.366], ["N", 0.0, 0.8333, 0.366], ["N", 1.0, 0.3333, 0.366], ["H", 0.3333, 1.0, 0.344], ["H", 0.1667, 0.1667, 0.344], ["H", 0.3333, 0.5, 0.344], ["H", 0.5, 0.8333, 0.344], ["H", 0.6667, 0.6667, 0.344], ["H", 0.6667, 0.1667, 0.344], ["H", 0.8333, 0.5, 0.344], ["H", 0.0, 0.8333, 0.344], ["H", 1.0, 0.3333, 0.344], ["Ga", 0.0085, 0.506, 0.9983], ["Ga", 0.166, 0.8343, 0.9991], ["Ga", 0.9946, 0.0012, 0.9995], ["Ga", 0.1679, 0.3337, 0.9993], ["Ga", 0.3397, 0.6711, 0.0019], ["Ga", 0.3368, 0.1679, 0.0], ["Ga", 0.4985, 0.4982, 0.0015], ["Ga", 0.666, 0.8311, 0.0005], ["Ga", 0.4966, 0.9985, 0.0014], ["Ga", 0.666, 0.3358, 0.0006], ["Ga", 0.8309, 0.6676, 0.9971], ["Ga", 0.8269, 0.1688, 0.9984], ["N", 0.1701, 0.6705, 0.0139], ["N", 0.3307, 0.9995, 0.0143], ["N", 0.166, 0.1669, 0.0128], ["N", 0.3331, 0.4988, 0.0147], ["N", 0.5042, 0.8356, 0.0147], ["N", 0.5008, 0.3339, 0.0145], ["N", 0.6668, 0.6655, 0.0144], ["N", 0.8296, 0.0038, 0.0128], ["N", 0.6641, 0.168, 0.0138], ["N", 0.8388, 0.5038, 0.0115], ["N", 0.9958, 0.8335, 0.0126], ["N", 0.9977, 0.333, 0.012], ["Ga", 0.1669, 0.6675, 0.0557], ["Ga", 0.3324, 0.9996, 0.0558], ["Ga", 0.1667, 0.1669, 0.0552], ["Ga", 0.3333, 0.4995, 0.0561], ["Ga", 0.5008, 0.8336, 0.0563], ["Ga", 0.5, 0.3332, 0.0561], ["Ga", 0.6673, 0.6665, 0.0558], ["Ga", 0.8328, 0.0008, 0.0553], ["Ga", 0.6666, 0.1668, 0.0557], ["Ga", 0.8349, 0.5016, 0.0547], ["Ga", 0.999, 0.8329, 0.0549], ["Ga", 0.9995, 0.3333, 0.0549], ["N", 0.0, 0.5, 0.0696], ["N", 0.1667, 0.8333, 0.0696], ["N", 0.0, 0.0, 0.0696], ["N", 0.1667, 0.3333, 0.0696], ["N", 0.3333, 0.6667, 0.0696], ["N", 0.3333, 0.1667, 0.0696], ["N", 0.5, 0.5, 0.0696], ["N", 0.6667, 0.8333, 0.0696], ["N", 0.5, 0.0, 0.0696], ["N", 0.6667, 0.3333, 0.0696], ["N", 0.8333, 0.6667, 0.0696], ["N", 0.8333, 0.1667, 0.0696], ["Ga", 0.0, 0.5, 0.1116], ["Ga", 0.1667, 0.8333, 0.1116], ["Ga", 0.0, 0.0, 0.1116], ["Ga", 0.1667, 0.3333, 0.1116], ["Ga", 0.3333, 0.6667, 0.1116], ["Ga", 0.3333, 0.1667, 0.1116], ["Ga", 0.5, 0.5, 0.1116], ["Ga", 0.6667, 0.8333, 0.1116], ["Ga", 0.5, 0.0, 0.1116], ["Ga", 0.6667, 0.3333, 0.1116], ["Ga", 0.8333, 0.6667, 0.1116], ["Ga", 0.8333, 0.1667, 0.1116], ["N", 0.1667, 0.6667, 0.1254], ["N", 0.3333, 1.0, 0.1254], ["N", 0.1667, 0.1667, 0.1254], ["N", 0.3333, 0.5, 0.1254], ["N", 0.5, 0.8333, 0.1254], ["N", 0.5, 0.3333, 0.1254], ["N", 0.6667, 0.6667, 0.1254], ["N", 0.8333, 1.0, 0.1254], ["N", 0.6667, 0.1667, 0.1254], ["N", 0.8333, 0.5, 0.1254], ["N", 0.0, 0.8333, 0.1254], ["N", 1.0, 0.3333, 0.1254], ["Ga", 0.1667, 0.6667, 0.1674], ["Ga", 0.3333, 1.0, 0.1674], ["Ga", 0.1667, 0.1667, 0.1674], ["Ga", 0.3333, 0.5, 0.1674], ["Ga", 0.5, 0.8333, 0.1674], ["Ga", 0.5, 0.3333, 0.1674], ["Ga", 0.6667, 0.6667, 0.1674], ["Ga", 0.8333, 1.0, 0.1674], ["Ga", 0.6667, 0.1667, 0.1674], ["Ga", 0.8333, 0.5, 0.1674], ["Ga", 0.0, 0.8333, 0.1674], ["Ga", 1.0, 0.3333, 0.1674], ["N", 0.0, 0.5, 0.1812], ["N", 0.1667, 0.8333, 0.1812], ["N", 0.0, 0.0, 0.1812], ["N", 0.1667, 0.3333, 0.1812], ["N", 0.3333, 0.6667, 0.1812], ["N", 0.3333, 0.1667, 0.1812], ["N", 0.5, 0.5, 0.1812], ["N", 0.6667, 0.8333, 0.1812], ["N", 0.5, 0.0, 0.1812], ["N", 0.6667, 0.3333, 0.1812], ["N", 0.8333, 0.6667, 0.1812], ["N", 0.8333, 0.1667, 0.1812], ["Ga", 0.0, 0.5, 0.2233], ["Ga", 0.1667, 0.8333, 0.2233], ["Ga", 0.0, 0.0, 0.2233], ["Ga", 0.1667, 0.3333, 0.2233], ["Ga", 0.3333, 0.6667, 0.2233], ["Ga", 0.3333, 0.1667, 0.2233], ["Ga", 0.5, 0.5, 0.2233], ["Ga", 0.6667, 0.8333, 0.2233], ["Ga", 0.5, 0.0, 0.2233], ["Ga", 0.6667, 0.3333, 0.2233], ["Ga", 0.8333, 0.6667, 0.2233], ["Ga", 0.8333, 0.1667, 0.2233], ["N", 0.1667, 0.6667, 0.237], ["N", 0.3333, 1.0, 0.237], ["N", 0.1667, 0.1667, 0.237], ["N", 0.3333, 0.5, 0.237], ["N", 0.5, 0.8333, 0.237], ["N", 0.5, 0.3333, 0.237], ["N", 0.6667, 0.6667, 0.237], ["N", 0.8333, 1.0, 0.237], ["N", 0.6667, 0.1667, 0.237], ["N", 0.8333, 0.5, 0.237], ["N", 0.0, 0.8333, 0.237], ["N", 1.0, 0.3333, 0.237], ["H", 0.3333, 1.0, 0.2589], ["H", 0.1667, 0.1667, 0.2589], ["H", 0.3333, 0.5, 0.2589], ["H", 0.5, 0.8333, 0.2589], ["H", 0.6667, 0.6667, 0.2589], ["H", 0.6667, 0.1667, 0.2589], ["H", 0.8333, 0.5, 0.2589], ["H", 0.0, 0.8333, 0.2589], ["H", 1.0, 0.3333, 0.2589], ["O", 0.6122, 0.9364, 0.9185], ["O", 0.3468, 0.6537, 0.9628], ["O", 0.2004, 0.8604, 0.6465], ["Si", 0.1503, 0.8359, 0.7802], ["Ho", 0.6224, 0.7466, 0.8285], ["Si", 0.1491, 0.3911, 0.8298], ["O", 0.6503, 0.2882, 0.7005], ["O", 0.5029, 0.1223, 0.7606], ["Ho", 0.5281, 0.9692, 0.7865], ["O", 0.0211, 0.4846, 0.6438], ["O", 0.1377, 0.9694, 0.79], ["O", 0.7152, 0.1149, 0.8091], ["Ho", 0.8442, 0.073, 0.7305], ["Ho", 0.4665, 0.7314, 0.9008], ["O", 0.9332, 0.6307, 0.7086], ["O", 0.5495, 0.3595, 0.8815], ["O", 0.6847, 0.3323, 0.6425], ["Ho", 0.788, 0.5814, 0.7997], ["O", 0.6189, 0.5531, 0.8275], ["O", 0.344, 0.1728, 0.9607], ["O", 0.4807, 0.3402, 0.7498], ["O", 0.829, 0.3608, 0.9183], ["O", 0.3798, 0.0855, 0.6836], ["O", 0.6981, 0.3736, 0.7777], ["Ho", 0.7667, 0.4098, 0.8739], ["O", 0.4554, 0.2492, 0.8059], ["O", 0.2227, 0.5521, 0.9156], ["Ho", 0.1575, 0.0161, 0.9394], ["Ho", 0.8172, 0.2794, 0.6721], ["Ho", 0.1015, 0.3765, 0.7294], ["O", 0.5117, 0.4715, 0.701], ["O", 0.9894, 0.0158, 0.6434], ["O", 0.1813, 0.5222, 0.6894], ["Si", 0.7209, 0.2506, 0.9404], ["O", 0.068, 0.5316, 0.9588], ["O", 0.9832, 0.013, 0.9598], ["Ho", 0.4743, 0.3191, 0.9272], ["Ho", 0.02, 0.3782, 0.894], ["Ho", 0.1329, 0.1649, 0.675], ["O", 0.8528, 0.8856, 0.8903], ["O", 0.7948, 0.6566, 0.9573], ["O", 0.1484, 0.8358, 0.96], ["Ho", 0.4359, 0.3631, 0.8408], ["Si", 0.4107, 0.41, 0.7293], ["Ho", 0.7945, 0.9641, 0.6678], ["O", 0.5571, 0.8289, 0.8609], ["O", 0.0158, 0.6947, 0.794], ["O", 0.2622, 0.1847, 0.9064], ["O", 0.9938, 0.5693, 0.8857], ["O", 0.0141, 0.1708, 0.9003], ["O", 0.3124, 0.2034, 0.6428], ["O", 0.5708, 0.1464, 0.9218], ["Si", 0.6494, 0.6526, 0.9482], ["Si", 0.3478, 0.9472, 0.6642], ["O", 0.0884, 0.0343, 0.8632], ["O", 0.3552, 0.8603, 0.913], ["Ho", 0.9367, 0.8147, 0.729], ["O", 0.1857, 0.59, 0.7452], ["O", 0.8508, 0.914, 0.7584], ["O", 0.8287, 0.2561, 0.8687], ["O", 0.9609, 0.9881, 0.7022], ["Si", 0.4958, 0.9764, 0.9298], ["Si", 0.9819, 0.8728, 0.876], ["O", 0.6638, 0.7848, 0.702], ["Ho", 0.5112, 0.3142, 0.6676], ["Si", 0.2088, 0.5195, 0.9503], ["Si", 0.1666, 0.4948, 0.6553], ["Ho", 0.8292, 0.9892, 0.9277], ["O", 0.0136, 0.2287, 0.8254], ["O", 0.0964, 0.4728, 0.8045], ["O", 0.8136, 0.1401, 0.6406], ["O", 0.9542, 0.7568, 0.852], ["Ho", 0.6254, 0.7477, 0.7478], ["Si", 0.148, 0.1759, 0.8827], ["O", 0.5213, 0.5024, 0.9614], ["O", 0.4101, 0.5377, 0.7473], ["O", 0.3139, 0.6261, 0.6426], ["O", 0.3061, 0.4491, 0.8159], ["Ho", 0.5055, 0.6415, 0.6712], ["O", 0.4795, 0.994, 0.6427], ["O", 0.228, 0.3118, 0.8622], ["O", 0.3563, 0.8538, 0.6914], ["O", 0.1823, 0.3683, 0.9599], ["O", 0.1647, 0.3517, 0.6445], ["O", 0.288, 0.8214, 0.7905], ["O", 0.1371, 0.8325, 0.7447], ["O", 0.8496, 0.4653, 0.829], ["Ho", 0.7929, 0.0723, 0.848], ["O", 0.6136, 0.9547, 0.7464], ["O", 0.5257, 0.5004, 0.6431], ["O", 0.7541, 0.6374, 0.7544], ["O", 0.673, 0.8037, 0.9609], ["O", 0.6428, 0.7999, 0.6412], ["Ho", 0.2986, 0.6064, 0.7824], ["O", 0.8875, 0.3554, 0.7417], ["Si", 0.5254, 0.2663, 0.7752], ["Ho", 0.8819, 0.3131, 0.7893], ["Ho", 0.5299, 0.0614, 0.7148], ["O", 0.5934, 0.6419, 0.9156], ["O", 0.7909, 0.1674, 0.9572], ["Ho", 0.1218, 0.7078, 0.9219], ["O", 0.9858, 0.2383, 0.6944], ["O", 0.1412, 0.4876, 0.8559], ["O", 0.0724, 0.861, 0.9034], ["O", 0.9911, 0.2074, 0.7644], ["O", 0.821, 0.9204, 0.8223], ["O", 0.6579, 0.3258, 0.9608], ["O", 0.5205, 0.7615, 0.7902], ["Ho", 0.7634, 0.4549, 0.7309], ["Ho", 0.0532, 0.626, 0.8392], ["O", 0.2549, 0.2997, 0.7174], ["Ho", 0.9935, 0.0453, 0.7943], ["Ho", 0.1557, 0.6955, 0.7113], ["O", 0.71, 0.0761, 0.6943], ["O", 0.474, 0.9681, 0.9634]]}, "definitions": "The barrier for holes is the channel's valence edge less the insulator's, and that for electrons is the insulator's conduction edge less the channel's. By our own rule, the glass's valence edge passes over one filled level for every 20 anions, which in oxides usually puts it 0.2 to 0.7 eV under the highest, and with nitrogen can put it further. Its conduction edge passes over up to as many empty levels that are spread over fewer than ten atoms.", "run_times": ["r²SCAN and HSE06 on the channel's crystal in our DFT code (4 atoms): 11 s on 16 vCPUs (Intel Xeon).", "melt, quench and vibrations of the glass with PET-MAD, 6 runs (106 atoms): 1,112 to 1,254 s each on 4 vCPUs (Intel Xeon).", "r²SCAN relaxation of the glass in our DFT code, 6 runs (106 atoms): 149 to 570 s each on 16 vCPUs (Intel Xeon).", "levels of the glass in our DFT code, once with HSE06 and twice with dielectric-dependent PBE0, 6 runs (106 atoms): 219 to 555 s each on 16 vCPUs (AMD EPYC, Intel Xeon).", "melt and quench of the insulator on the channel with PET-MAD, 10 runs (283 atoms): 516 to 6,582 s each on 16 vCPUs (AMD EPYC, Intel Xeon).", "r²SCAN relaxation of the stack in our DFT code, 10 runs (373 atoms): 454 to 994 s each on 16 vCPUs (Intel Xeon)."]}